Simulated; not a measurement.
{"formula": "SrMnFeC2", "space_group": "I-4m2", "property": "relaxed structure and formation energy", "method": {"name": "r²SCAN", "program": "dft", "known_error": "On magnetic metals in our tests, it missed measured formation enthalpies by 0.08 eV per atom and volumes by 2% on average. Its competing phases and elements may have used any of our builds. Put on one zero, their energies agreed within 0.13 meV per atom in nine of ten, but about one magnetic run in fifty ended in another state."}, "notes": ["A learned potential took the relaxation's first steps, and DFT finished it. No distortion of lower symmetry was looked for, except any that an order of spins or orbitals brings, so the crystal may be unstable against one.", "The hull is built from a list of measured and predicted phases of these elements, in the same method. Most of those were relaxed by a learned potential and then loosely by DFT, which in a few left the potential's cell as it was.", "In our tests the cohesive energies of 22 transition metals missed by 0.4 eV per atom on average, and a compound carries its elements' errors in proportion.", "The states at the Fermi level are averaged over about 0.1 eV.", "Our list of phases has no other structure of this formula, so none was compared.", "r²SCAN puts the magnetic metals Cr, Fe and Co too low in energy beside many of their compounds, so one that has been made can seem unstable, most of all where that element is among its competing phases. In our tests, the formation energies of CoSb, Co₂P, Zr₂Co, HfCo₂, FeGe, FeSi and Cr₃Si lay about 0.1 to 0.2 eV per atom above measured ones, but those of Pt's alloys with Cr or Fe (CrPt₃, FePt, FePt₃ and Fe₃Pt) lay about as far below.", "r²SCAN can give a metal moments that are too large, or that the real one lacks, and can choose the wrong order."], "structure": {"cell": {"a": 3.589, "c": 10.497}, "sites": [["Sr", "2a", 0, 0, 0], ["Mn", "2c", 0, 0.5, 0.25], ["Fe", "2d", 0, 0.5, 0.75], ["C", "4e", 0, 0, 0.3242]], "relaxed_in": "r²SCAN", "before_relaxation": {"source": "a calculated one from the Alexandria database", "space_group": "I-4m2", "cell": {"a": 3.553, "c": 10.525}, "sites": [["Sr", "2a", 0, 0, 0], ["Mn", "2c", 0, 0.5, 0.25], ["Fe", "2d", 0, 0.5, 0.75], ["C", "4e", 0, 0, 0.3214]]}}, "values": {"formation_energy_eV_per_atom": -0.004, "energy_above_hull_meV_per_atom": 105, "cohesive_energy_eV_per_atom": 4.99, "band_gap_eV": 0.0, "states_at_fermi_level_per_eV_per_atom": 0.21, "unenhanced_sommerfeld_coefficient_mJ_per_K2_per_mol_of_atoms": 0.5, "density_g_per_cm3": 5.46, "volume_Å3_per_atom": 13.52, "magnetic_order": "ferrimagnetic", "kind_of_order_is_decided_in_this_method": true, "net_moment_μB_per_formula_unit": 1.03, "dimensions_of_bonding": 3, "is_polar": false, "nearest_neighbours_Å": {"Fe–C": 1.96, "Mn–C": 1.96, "Sr–C": 3.14}, "neighbours": {"Sr": "8 C at 3.14 Å, 4 Mn at 3.18 Å and 4 Fe at 3.18 Å [2 more C at 3.40 Å]", "Mn": "4 C at 1.96 Å, 4 Fe at 2.54 Å and 4 Sr at 3.18 Å", "Fe": "4 C at 1.96 Å, 4 Mn at 2.54 Å and 4 Sr at 3.18 Å", "C": "2 Mn at 1.96 Å, 2 Fe at 1.96 Å and 4 Sr at 3.14 Å"}, "shortest_distances_of_other_pairs_Å": {"Sr–Sr": 3.59, "Mn–Mn": 3.59, "Fe–Fe": 3.59}, "lowest_mixture_of_other_formulas": [{"formula": "Sr2C3", "space_group": "C2/m", "share_of_atoms": 0.5, "formation_energy_eV_per_atom": -0.172, "structure_is_from": "our own calculations"}, {"formula": "Mn2C", "space_group": "Pnnm", "share_of_atoms": 0.3, "formation_energy_eV_per_atom": -0.077, "structure_is_by_analogy": true}, {"formula": "Fe", "share_of_atoms": 0.2}], "energy_above_that_mixture_meV_per_atom": 105}, "notes_on_the_results": {"notes": ["Through its 8 C, Sr shares faces with 4 Sr, edges with 4 Sr, 4 Mn and 4 Fe, and corners with 8 Mn and 8 Fe. Through its 4 C, Mn shares edges with 4 Sr and 4 Fe, and corners with 8 Sr and 4 Mn (Mn–C–Mn 133°). Through its 4 C, Fe shares edges with 4 Sr and 4 Mn, and corners with 8 Sr and 4 Fe (Fe–C–Fe 133°).", "The formation energy is relative to fcc Sr (ferromagnetic in r²SCAN, unlike the real metal; the moments lower that metal by about 8 meV per Sr atom), antiferromagnetic δ-Mn (lower in r²SCAN than its usual form), ferromagnetic bcc Fe and graphite.", "Its electrons could fill whole bands, but these overlap the next by at least 0.73 eV."]}, "run_times": {"relaxation_and_ground_state": ["The learned potential PET-OMat, first guess at the structure, which DFT may not use (5 atoms): 8 s on 4 vCPUs (AMD EPYC).", "r²SCAN single point, 23 runs: from 8 s (5 atoms, 800 k-points, light settings) to 68 s (10 atoms, 400 k-points, spin-polarised, light settings) on 4 vCPUs (AMD EPYC), summing to 9.2 min.", "r²SCAN single point, 9 runs (spin-polarised): from 9 s (10 atoms, 400 k-points, light settings) to 31 s (20 atoms, 200 k-points, light settings) on 16 vCPUs, summing to 2.3 min.", "r²SCAN relaxation, 4 runs (5 atoms): from 17 s (576 k-points, 7 steps) to 32 s (576 k-points, spin-polarised, 9 steps) on 4 vCPUs (AMD EPYC), summing to 93 s.", "r²SCAN relaxation, 2 runs (10 atoms, spin-polarised): 18 s (288 k-points, 8 steps) and 18 s (784 k-points, 5 steps) on 16 vCPUs (AMD EPYC).", "r²SCAN single point, 2 runs (5 atoms, spin-polarised, light settings): 49 s (800 k-points) and 49 s (784 k-points) on 4 vCPUs (AMD EPYC).", "r²SCAN relaxation, with its SCF unconverged (5 atoms, 576 k-points, spin-polarised): 2.1 min on 4 vCPUs (AMD EPYC).", "r²SCAN relaxation (5 atoms, 576 k-points, spin-polarised, 2 steps): 47 s on 16 vCPUs (AMD EPYC).", "r²SCAN single point with band energies (5 atoms, 1,600 k-points, bands at 284 k-points, spin-polarised): 14 s on 16 vCPUs (AMD EPYC).", "Together these used 2.0 vCPU-hours."]}}